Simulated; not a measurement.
{"formula": "Li2BiPuO6", "space_group": "R-3", "property": "magnetic ordering temperature, exchange couplings and magnons", "method": {"name": "r²SCAN+U (U = 1 eV on Pu) fit to collinear orders' energies, with a classical Monte Carlo", "program": "The DFT code and UppASD 6.0.2", "known_error": "Our tests had too few crystals with such spins to give its error."}, "notes": ["The couplings are from the energies of collinear orders, with the relaxed crystal held. 14 runs were made, in cells of up to 40 atoms. The k-meshes have 24 to 49 points.", "The Curie–Weiss temperature is much rougher than an ordering temperature, and can have the wrong sign where couplings compete.", "With the same couplings, quantum spins S would have mean-field and Curie–Weiss temperatures (S + 1)/S times as large as these classical ones.", "With a U the couplings and magnons may still be too strong. Classical spins order too low, which can hide that in the temperature.", "The remaining notes are on the crystal's structure and ground state.", "With spin–orbit coupling a gap in r²SCAN+U is usually too narrow, so it needn't be nearer the real one than the gap without.", "r²SCAN+U can choose the wrong magnetic order, or give one to a crystal that really has none."], "caution": "Some of these results are doubtful; see the notes after them.", "values": {"neel_temperature_K": null}, "structure": {"cell": {"a": 5.328, "c": 15.763}, "sites": [["Li", "6c", 0, 0, 0.2008], ["Bi", "3a", 0, 0, 0], ["Pu", "3b", 0, 0, 0.5], ["O", "18f", 0.0134, 0.361, 0.2374]], "relaxed_in": "r²SCAN+U (U = 1 eV on Pu)", "starting_structure": "a calculated one from the Alexandria database"}, "ground_state": {"method": "r²SCAN+U", "program": "dft", "energy_above_hull_meV_per_atom": 85, "magnetic_order": "antiferromagnetic"}, "notes_on_the_results": {"notes": ["Because of the f moments of Pu, none of the figures below is given as a value.", "They are fitted to E = −Σ J e·e over pairs of unit vectors, so a positive J favours parallel spins. There are 4 couplings, out to 9.2 Å, which take in those of longer bonds. Of the couplings, 1 is too small to tell from none, and taken as none. The fit misses the energies by 0.04 meV per spin, where those energies span 8.0 meV per spin. The spins are Pu 1.0 μB, as their shares of the net moment when all are parallel. Spin–orbit coupling is left out, and the functional describes the f moments of Pu badly, so what follows may be far from the truth.", "The chief couplings in meV, each with the first atom's number of such neighbours and how their spins lie: Pu–Pu −0.28 (6 at 5.33 Å, parallel), −0.30 (6 at 6.09 Å, opposed), −1.03 (6 at 8.09 Å, opposed).", "All of one atom's couplings add up to: Pu +6.31 meV. In such a sum each counts as positive where it favours this order. In the model, parallel spins lie 8.0 meV per spin above this order, with the structure held.", "In the model this order is stable against every small turn, so no spiral, canting or other order lies lower.", "In a classical Monte Carlo (UppASD) it orders at 18 K, against 24 K in mean field. The Curie–Weiss temperature is −37 K for these classical spins.", "Magnons, by UppASD's linear spin-wave theory without anisotropy: their band is 16 meV wide, and long waves travel at 13 km/s in the fastest direction and 8.6 in the slowest.", "The remaining notes are on the crystal's structure and ground state.", "The ground state's moments on plutonium are the spins alone, without the orbital moments that spin–orbit coupling brings. The real moments on plutonium, and their order, may be quite different, or they may vanish."]}, "run_times": {"this_property": ["r²SCAN+U single point, 2 runs (20 atoms, 49 k-points, spin-polarised): 26 to 30 s each on 4 vCPUs (Intel Xeon).", "r²SCAN+U single point, 12 runs (spin-polarised): from 20 s (20 atoms, 36 k-points) to 89 s (40 atoms, 3×3×3 k-mesh) on 16 vCPUs, summing to 10 min.", "UppASD, classical Heisenberg Monte Carlo temperature scan with the model's ground state and spin waves (2 spins and 18 couplings per cell, supercells of some thousands of spins): 19 s on 16 vCPUs (AMD EPYC).", "Together these used 2.8 vCPU-hours."]}}